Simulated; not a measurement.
{"material": "amorphous In₅₉Sn₄₁ oxide", "family": "amorphous oxide semiconductors", "design": {"base": "Sn", "second": "In", "second_percent": 59, "third": null, "third_percent": 0, "fourth": null, "fourth_percent": 0}, "nominal_atomic_percent": {"In": 21.81, "O": 63.03, "Sn": 15.16}, "method": "One cell of this glass, which learned potentials quenched from the melt and DFT then relaxed. One cell's values scatter about the glass's. Springs kept the hot anions from pairing. So fast a quench leaves more disorder than a real glass has, and the composition may really crystallise or unmix. VASP then calculated the cells in r²SCAN+rVV10 at one k-point, without spin. A cell counts as relaxed if no force is over 0.15 eV/Å. A learned potential proposes how the ions follow a strain or a field, and directions in which it slides are pinned. That can leave one cell's modulus a fifth too high. The moduli are Voigt's averages, an upper bound. Neighbours are counted within 1.32 times the cation's usual distance to its three nearest anions, and their means are over the cations. The mean bond length averages each kind of bond's median. The formation energy is from the elements' crystals and molecules, whose runs had their own cutoff and k-meshes, with no correction. The electrons' responses are plain r²SCAN's. ε∞ is from our DFT code, by perturbation theory on a 3×3×3 mesh, with the cells as VASP had relaxed them. The ions' part of κ is VASP's, with Born charges from a finite field at one k-point. The spectrum is VASP's, of independent electrons on a 3×3×3 mesh, with the empty bands raised by HSE06's shift. Tauc's line is fitted where α is 30,000 to 200,000 per cm, and no gap is given where it ends well below the cells' lowest transitions. The index is at 633 nm, from our DFT code's ε∞, with that spectrum's dispersion.", "check_against_measurements": {"summary": "Against measurements on dense films and bulk glasses of oxides and oxynitrides, this method's mean error, and its root-mean-square error in a change, were: density 1% low and 5% (45 cases); Young's modulus 18% low and 21% (29 cases); index 1% high and 3% (34 cases); dielectric constant κ 3% low and 37% (76 cases); Tauc gap 13% low and 23% (31 cases, and 1 with no value). Over amorphous materials of all sorts, they were 1% high and 2% for 50 bond lengths, and 1% high and 13% for 53 coordination numbers. No formation energy or thermal conductivity was compared. Those cases had ε∞ from VASP's finite field at one k-point, so the index and κ with our DFT code's ε∞ haven't been compared with measurements.", "properties": {"density": {"bar": "met", "least_change_taken_as_resolved": "12%"}, "Young's modulus": {"bar": "missed, with an error in a change of 21% (23% among films), against a bar of 11% and 64% for predicting no change", "least_change_taken_as_resolved": "26%"}, "refractive index": {"bar": "missed, with an error in a change of 4.1% among films, against a bar of 3.5% and 19% for predicting no change", "least_change_taken_as_resolved": "7%"}, "dielectric constant κ": {"bar": "missed, with an error in a change of 37% (45% among films), against a bar of 15% and 90% for predicting no change", "least_change_taken_as_resolved": "57%"}, "mean bond length": {"bar": "missed, with an error in a change of 2.7% among films, against a bar of 2% and 22% for predicting no change", "least_change_taken_as_resolved": "4%"}, "mean coordination number": {"bar": "missed, with an error in a change of 13% (15% among films), against a bar of 10% and 69% for predicting no change", "least_change_taken_as_resolved": "17%"}}}, "atoms_in_the_cell": {"In": 22, "O": 63, "Sn": 15}, "density_g_per_cm3": 6.765, "youngs_modulus_gpa": 114.205, "mean_coordination": 5.892, "mean_bond_length_angstrom": 2.139, "formation_energy_ev_per_atom": -1.759, "static_dielectric_constant": 16.002, "refractive_index": 2.189, "bulk_modulus_gpa": 114.324, "shear_modulus_gpa": 42.821, "electronic_dielectric_constant": 4.466, "hse06_gap_between_levels_at_gamma_ev": 2.025, "failures": [], "structure_from_the_learned_potential": {"cubic_cell_side_angstrom": 10.962, "positions_angstrom": {"In": [[8.627, 1.573, 5.543], [9.93, 8.071, 7.034], [7.327, 9.735, 4.616], [4.949, 8.034, 7.259], [8.766, 4.212, 3.829], [1.948, 7.121, 6.571], [1.678, 0.83, 10.695], [5.4, 4.509, 2.639], [9.334, 2.366, 8.892], [2.522, 2.602, 2.979], [4.918, 2.464, 10.881], [8.721, 7.265, 1.736], [6.638, 0.977, 8.053], [10.945, 5.806, 9.443], [7.751, 4.583, 10.933], [5.182, 4.722, 8.151], [2.834, 10.444, 5.1], [7.547, 1.515, 2.066], [4.644, 10.454, 2.196], [10.66, 9.463, 4.334], [5.368, 1.626, 4.747], [10.621, 3.986, 1.13]], "O": [[1.481, 4.982, 6.624], [0.977, 10.764, 3.307], [9.202, 0.274, 3.926], [4.359, 3.521, 4.164], [8.122, 0.668, 9.428], [5.471, 2.594, 8.888], [9.473, 2.674, 2.449], [6.421, 5.259, 6.383], [1.555, 2.015, 7.467], [10.118, 9.716, 8.415], [1.78, 3.185, 4.803], [0.473, 9.909, 0.178], [3.983, 3.412, 7.034], [4.143, 6.15, 1.595], [7.86, 2.749, 7.245], [6.5, 3.273, 1.16], [1.455, 4.822, 2.16], [3.859, 6.115, 6.838], [8.687, 6.808, 8.161], [10.427, 8.131, 2.61], [6.851, 0.455, 5.997], [5.319, 8.729, 0.846], [10.799, 1.017, 9.667], [4.129, 9.193, 3.796], [2.086, 7.895, 2.27], [4.792, 0.117, 8.584], [10.14, 1.45, 7.035], [3.234, 8.773, 6.446], [9.162, 3.118, 10.802], [9.079, 9.245, 5.653], [7.525, 8.002, 3.371], [0.971, 4.173, 10.401], [1.514, 6.688, 10.839], [3.549, 8.29, 9.93], [3.986, 0.867, 6.161], [9.996, 5.494, 2.716], [6.45, 8.208, 5.867], [3.677, 0.904, 3.461], [3.061, 2.206, 9.982], [3.116, 10.34, 0.586], [7.285, 5.373, 2.966], [9.901, 3.22, 5.177], [9.105, 0.275, 1.166], [10.084, 4.264, 7.972], [8.691, 8.616, 10.82], [5.59, 0.55, 0.537], [8.756, 5.788, 5.45], [7.209, 2.589, 4.037], [9.507, 5.849, 0.12], [5.661, 6.832, 8.856], [6.89, 6.556, 0.242], [6.39, 9.222, 8.99], [7.203, 4.711, 8.983], [2.23, 10.869, 8.776], [0.39, 7.537, 5.123], [5.089, 6.175, 4.107], [0.542, 7.26, 8.095], [3.736, 3.468, 1.443], [0.94, 10.224, 5.995], [6.372, 0.132, 3.251], [4.148, 5.11, 10.158], [1.028, 1.977, 1.51], [2.466, 6.172, 4.321]], "Sn": [[3.757, 7.341, 3.265], [8.202, 4.837, 7.226], [3.206, 4.541, 5.567], [4.864, 9.983, 10.226], [6.956, 6.577, 4.774], [0.535, 0.136, 7.758], [0.439, 3.295, 6.437], [0.655, 6.575, 3.256], [1.933, 8.591, 0.323], [4.873, 6.938, 10.801], [9.545, 10.395, 10.282], [2.551, 4.917, 0.444], [10.525, 0.896, 2.468], [3.474, 1.631, 8.028], [7.507, 7.641, 9.516]]}}, "structure_relaxed_by_dft": {"cubic_cell_side_angstrom": 10.927, "positions_angstrom": {"In": [[8.589, 1.574, 5.522], [9.897, 8.041, 7.001], [7.275, 9.707, 4.614], [4.908, 8.032, 7.249], [8.737, 4.208, 3.814], [1.937, 7.104, 6.543], [1.674, 0.832, 10.657], [5.394, 4.492, 2.628], [9.3, 2.357, 8.871], [2.508, 2.611, 2.968], [4.913, 2.461, 10.835], [8.674, 7.237, 1.739], [6.616, 0.963, 8.03], [10.915, 5.786, 9.404], [7.726, 4.566, 10.908], [5.178, 4.699, 8.12], [2.785, 10.418, 5.048], [7.524, 1.504, 2.051], [4.636, 10.429, 2.188], [10.596, 9.424, 4.313], [5.338, 1.632, 4.738], [10.587, 3.966, 1.123]], "O": [[1.474, 4.972, 6.618], [0.997, 10.734, 3.327], [9.178, 0.279, 3.916], [4.337, 3.517, 4.146], [8.087, 0.662, 9.415], [5.477, 2.588, 8.854], [9.45, 2.664, 2.456], [6.405, 5.225, 6.348], [1.539, 2.0, 7.449], [10.062, 9.666, 8.401], [1.765, 3.167, 4.798], [0.462, 9.872, 0.188], [3.976, 3.386, 7.001], [4.131, 6.123, 1.583], [7.826, 2.74, 7.219], [6.482, 3.258, 1.162], [1.461, 4.799, 2.148], [3.854, 6.097, 6.823], [8.671, 6.774, 8.13], [10.389, 8.117, 2.584], [6.814, 0.453, 5.979], [5.299, 8.693, 0.856], [10.759, 1.012, 9.64], [4.115, 9.168, 3.78], [2.084, 7.872, 2.254], [4.768, 0.106, 8.549], [10.094, 1.433, 7.008], [3.208, 8.758, 6.403], [9.122, 3.088, 10.783], [9.022, 9.213, 5.64], [7.493, 7.991, 3.364], [0.969, 4.138, 10.346], [1.531, 6.657, 10.79], [3.545, 8.262, 9.881], [3.952, 0.849, 6.127], [9.971, 5.483, 2.707], [6.408, 8.188, 5.86], [3.66, 0.911, 3.437], [3.056, 2.198, 9.936], [3.112, 10.312, 0.583], [7.274, 5.375, 2.927], [9.863, 3.227, 5.17], [9.083, 0.263, 1.176], [10.064, 4.246, 7.95], [8.66, 8.577, 10.809], [5.591, 0.553, 0.532], [8.743, 5.79, 5.434], [7.169, 2.602, 4.022], [9.488, 5.829, 0.11], [5.649, 6.821, 8.822], [6.865, 6.532, 0.252], [6.402, 9.212, 8.984], [7.195, 4.709, 8.956], [2.213, 10.809, 8.75], [0.375, 7.503, 5.098], [5.079, 6.152, 4.099], [0.55, 7.247, 8.075], [3.728, 3.446, 1.427], [0.907, 10.17, 5.981], [6.353, 0.14, 3.243], [4.153, 5.081, 10.112], [1.026, 1.971, 1.499], [2.463, 6.153, 4.298]], "Sn": [[3.76, 7.318, 3.245], [8.187, 4.815, 7.195], [3.201, 4.534, 5.554], [4.859, 9.951, 10.196], [6.937, 6.566, 4.766], [0.516, 0.119, 7.74], [0.439, 3.285, 6.424], [0.659, 6.565, 3.231], [1.928, 8.567, 0.312], [4.861, 6.912, 10.762], [9.503, 10.351, 10.262], [2.547, 4.881, 0.423], [10.504, 0.893, 2.469], [3.454, 1.612, 7.988], [7.497, 7.607, 9.485]]}}, "run_times": ["r²SCAN response to a field in our DFT code, 4 runs (100 to 103 atoms): 28 to 44 s each on one H100."]}